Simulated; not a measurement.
{"formula": "CaBi2", "space_group": "Cmcm", "property": "sound speeds, the Debye temperature, and rough estimates of the thermal conductivity", "method": {"name": "Christoffel's equation for sound, starting from the crystal as relaxed in SCAN", "program": "VASP 6.6.1", "run_in": "SCAN", "by_quantity": ["Debye temperature, longitudinal speed of sound, transverse speed of sound: SCAN, from the elastic constants"], "in_general": "The elastic constants, from strained cells in the ground state's own method, give the speeds and the Debye temperature. Cahill's model gives the conductivity of a glass, and Slack's formula a rough one for the crystal, with no scattering calculated and the anharmonicity guessed from Poisson's ratio. In our test on 51 measured crystals, with r²SCAN's elastic constants, Slack's was typically off by a factor of 2.6, either way. The ground state's own program gives the stresses. Our own scripts fit the elastic constants to them, and apply the published formulas."}, "values": {"longitudinal_sound_speed_of_a_polycrystal_in_km/s": 2.91, "shear_sound_speed_of_a_polycrystal_in_km/s": 1.58, "Debye_mean_of_the_sound_speeds_in_km/s": 1.75, "highest_sound_speed_in_any_direction_in_km/s": 3.28, "lowest_sound_speed_in_any_direction_in_km/s": 1.34, "acoustic_impedance_of_a_polycrystal_in_MRayl": 24.3, "Debye_temperature_from_the_elastic_constants_in_K": 167, "least_lattice_thermal_conductivity_at_300_K_by_Cahill's_model_in_W/(m_K)": 0.34, "lattice_thermal_conductivity_at_300_K_by_Slack's_formula_in_W/(m_K)": null}, "structure": {"cell": {"a": 4.727, "b": 17.027, "c": 4.535}, "sites": [["Ca", "4c", 0, 0.0996, 0.25], ["Bi", "4c", 0, 0.4355, 0.25], ["Bi", "4c", 0, 0.7407, 0.25]], "relaxed_in": "SCAN", "starting_structure": "a measured one from the Crystallography Open Database"}, "notes_on_the_results": {"notes": ["Sound, from the elastic constants by VASP's SCAN: in a polycrystal 2.91 km/s lengthwise and 1.58 in shear, from a bulk modulus of 43.1 GPa, a shear modulus of 20.7 GPa and a density of 8.34 g/cm³. Its acoustic impedance is 24.3 MRayl.", "The three waves' speeds in km/s are 2.98, 1.94 and 1.44 along a; 2.67, 1.62 and 1.44 along b; 2.97, 1.94 and 1.62 along c. Over all directions they range from 1.34 to 3.28.", "Debye temperature: 167 K, from a mean speed of 1.75 km/s, which is over the single crystal's directions and weights the slowest waves most.", "Cahill's model gives 0.34 W/(m K) at 300 K for the conductivity that its lattice would have as a glass, which is roughly the least that it could have.", "In SCAN it is a metal, whose electrons carry and scatter heat, so Slack's estimate is left out."]}, "run_times": {"this_calculation": ["The learned potential PET-OMat, finite-difference Hessian to precondition DFT's relaxation, 6 runs (6 atoms): 9 to 10 s each on 4 vCPUs (AMD EPYC), summing to 55 s.", "VASP, SCAN relaxation in a fixed cell for the elastic constants, 6 runs (6 atoms, 2,940 k-points): from 50 min to 73 min (both of those: 4 steps) on 32 vCPUs, summing to 5.6 h.", "Together these used 181 vCPU-hours."]}}